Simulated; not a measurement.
{"formula": "LiUF4", "space_group": "C2/c", "property": "electric field gradients and quadrupole couplings", "method": {"name": "r²SCAN+U (U = 1 eV on uranium)", "program": "dft", "known_error": "In our tests on 74 crystals, none a known magnet or with a U, 83 quadrupole couplings lay typically 10% from the measured ones, but small ones can be far off, and in four salts with nearly degenerate d orbitals Fe's Mössbauer splittings were mostly 1.6 to 3 times too large."}, "notes": ["The gradients are for atoms at rest. Vzz is the tensor's principal value of largest size. A coupling is the size of eQVzz/h, for the isotope's tabulated quadrupole moment Q (Stone, IAEA, INDC(NDS)-0833, 2021). A site's number counts its element's sites in the structure's order.", "Spin–orbit coupling is left out, which can move the gradients at and beside U. In our tests it moved some heavy elements' by next to nothing, and Bi's in Bi₂Se₃ by over half.", "The gradients are those of the magnetic state, whose order, uneven filling of the orbitals or slight distortion can give a site a gradient or an asymmetry that the structure's symmetry forbids. Where it makes a site's atoms differ, the largest is given. An NQR line leaves out the hyperfine field of that order, which would split it.", "The remaining notes are on the crystal's structure and ground state.", "The ground state's moments on uranium are the spins alone, without the orbital moments that spin–orbit coupling brings. The real moments on uranium, and their order, may be quite different, or they may vanish.", "In our tests on UO₂, CeO₂ and CeF₃, the gap in r²SCAN+U was about 1 to 3 eV too narrow (against the measured gaps in Chen and Kaltsoyannis, J. Phys. Chem. C 126, 11426, 2022; Lukens et al., Chemical Science, 2023; and Itoh et al., Journal of Luminescence, 2009).", "With spin–orbit coupling a gap in r²SCAN+U is usually too narrow, so it needn't be nearer the real one than the gap without.", "r²SCAN+U can choose the wrong magnetic order, or give one to a crystal that really has none."], "caution": "The crystal's structure or ground state is in some doubt; see the notes after the results.", "structure": {"cell": {"a": 7.44, "b": 11.658, "c": 5.238, "beta": 133.83}, "sites": [["Li", "4e", 0, 0.1177, 0.25], ["U", "4e", 0, 0.6274, 0.25], ["F", "8f", 0.1473, 0.2036, 0.127], ["F", "8f", 0.2287, 0.4563, 0.3226]], "relaxed_in": "r²SCAN+U (U = 1 eV on uranium)", "starting_structure": "a calculated one from the Alexandria database"}, "values": {"sites": {"Li": {"Vzz_1e21_V_per_m2": 0.072, "asymmetry": 0.74, "Vzz_axis": "along b", "isotope": "7Li", "quadrupole_coupling_size_MHz": 0.069, "highest_NQR_line_MHz": 0.038}, "U": {"Vzz_1e21_V_per_m2": null}, "F1": {"Vzz_1e21_V_per_m2": -2.98, "asymmetry": 0.18}, "F2": {"Vzz_1e21_V_per_m2": -2.86, "asymmetry": 0.22}}}, "ground_state": {"method": "r²SCAN+U", "program": "dft", "energy_above_hull_meV_per_atom": 48, "magnetic_order": "antiferromagnetic"}, "notes_on_the_results": {"notes": ["In 10²¹ V/m², Vzz comes out as −13.9 (asymmetry 0.39) at U. That isn't given as a value, since the f shell may be partly filled, and this calculation can't be relied on for which of its orbitals are filled.", "The remaining notes are on the crystal's structure and ground state.", "The electrons with a U may settle in several states, and this is the lowest that a search found in this cell."]}, "run_times": {"this_property": ["r²SCAN+U single point with electric field gradients (24 atoms, 128 k-points, spin-polarised): 80 s on 16 vCPUs (Intel Xeon)."]}}